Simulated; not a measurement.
{"formula": "CaBiBS4", "space_group": "C2/m", "property": "one free layer's structure and bands, and the energy to peel it off the crystal", "method": {"name": "r²SCAN+rVV10, with HSE06 for the gap that is marked so", "program": "dft", "known_error": "In our tests its exfoliation energies lay within the wide scatter of measurements for three crystals and 35% under the one measurement for a fourth, the gaps of 11 monolayers were on average a fifth narrower than tunnelling spectra give on a substrate (which itself narrows them), and the ionisation energies of three dichalcogenides were within 0.15 eV of the usual values on a substrate, so that with the narrow gaps their affinities came out 0.4 to 0.6 eV too large, while wide-gap BN's ionisation energy was 1.5 eV too small. Those tests were all without HSE06."}, "notes": ["Here k is in the reciprocal vectors of the layer's cell.", "The layer's other figures leave out spin–orbit coupling.", "The shortest contact between the crystal's layers is B–B.", "The layer was relaxed with about 14 Å of vacuum between its images, keeping its symmetry, and wasn't tested for distortions or unstable vibrations. Its cell is converged to about 0.3% by its stress, with any steps made between relaxations in fixed cells.", "The space group and the ground state are the bulk crystal's, as are the sizes of the errors in the later notes, though their warnings about the method hold for the layer too.", "The remaining notes are on the crystal's structure and ground state.", "With spin–orbit coupling a gap in r²SCAN+rVV10 is usually too narrow, so it needn't be nearer the real one than the gap without."], "caution": "Some of these results are doubtful; see the notes after them.", "structure": {"free_layer": {"layer_group_in_its_standard_setting": "c2/m11", "cell": {"a": 6.173, "b": 7.089, "gamma": 115.81}, "columns": ["element", "x", "y", "height_Å"], "atoms": [["Ca", 0.8402, 0.6805, -0.901], ["Ca", 0.1598, 0.3195, 0.901], ["Bi", 0.5788, 0.1577, -2.139], ["Bi", 0.4212, 0.8423, 2.139], ["B", 0.1723, 0.3446, -2.578], ["B", 0.8277, 0.6554, 2.578], ["S", 0.483, 0.4634, -3.073], ["S", 0.9805, 0.4634, -3.073], ["S", 0.0502, 0.1004, -1.639], ["S", 0.3554, 0.7107, -0.238], ["S", 0.6446, 0.2893, 0.238], ["S", 0.9498, 0.8996, 1.639], ["S", 0.0195, 0.5366, 3.073], ["S", 0.517, 0.5366, 3.073]], "relaxed_in": "r²SCAN+rVV10"}, "bulk_crystal": {"cell": {"a": 12.915, "b": 6.147, "c": 8.519, "beta": 107.36}, "sites": [["Ca", "4i", 0.186, 0, 0.1175], ["Bi", "4i", 0.4789, 0, 0.2543], ["B", "4i", 0.1045, 0, 0.6849], ["S", "4i", 0.0121, 0, 0.8088], ["S", "4i", 0.347, 0, 0.9646], ["S", "8j", 0.15, 0.2532, 0.6228]], "relaxed_in": "r²SCAN+rVV10", "starting_structure": "a calculated one from the Open Quantum Materials Database"}}, "values": {"exfoliation_energy_meV_per_Å2": 22.8, "exfoliation_energy_meV_per_atom": 65, "layer_band_gap_eV": 2.6, "layer_gap_is_direct": false, "layer_least_direct_gap_eV": 2.88, "layer_valence_top_at": "Γ", "layer_conduction_bottom_at": "a point near k = (0.52, −0.22)", "layer_band_gap_hse06_eV": 3.08, "layer_band_gap_with_spin_orbit_eV": 2.34, "layer_ionisation_energy_eV": 6.35, "layer_electron_affinity_eV": 3.75, "layer_magnetic_order": "none", "layer_thickness_between_outermost_nuclei_Å": 6.15, "layer_strain_when_freed_percent": {"least": -1.2, "greatest": 0.4}, "layer_spacing_in_the_crystal_Å": 8.13, "shortest_contact_between_layers_Å": 3.48}, "ground_state": {"method": "r²SCAN+rVV10", "program": "dft", "energy_above_hull_meV_per_atom": 57, "magnetic_order": "none"}, "notes_on_the_results": {"notes": ["Where the edges lie is less sure than the gap, since other valleys may come close.", "In HSE06, by the DFT code, at the same positions and without spin–orbit coupling, the layer's gap is 3.08 eV, indirect by 0.29 eV. The crystal's gap in HSE06 is 2.56 eV.", "In the DFT code's r²SCAN+rVV10, the layer's gap is 2.34 eV with spin–orbit coupling and 2.60 eV without.", "The remaining notes are on the crystal's structure and ground state.", "Spin–orbit coupling narrows the gap in r²SCAN+rVV10 little, if at all. In our tests on such compounds of Pb, Bi or Po, that gap was typically 20 to 30% narrower than HSE06's, which may itself be too wide."]}, "run_times": {"this_property": ["r²SCAN+rVV10 single point, 10 runs (14 atoms): from 12 s (4×4×4 k-mesh) to 19 s (16 k-points, cell with vacuum) on 4 vCPUs (AMD EPYC), summing to 2.5 min.", "r²SCAN+rVV10 single point, 5 runs (14 atoms, 4×4×4 k-mesh): 8 to 9 s each on 16 vCPUs (AMD EPYC), summing to 43 s.", "r²SCAN+rVV10 relaxation in a fixed cell, 4 runs (14 atoms, 16 k-points, cell with vacuum, 6 steps): 10 to 14 s each on 16 vCPUs (AMD EPYC), summing to 48 s.", "r²SCAN+rVV10 single point with band energies, 6 runs (14 atoms): from 15 s (12 k-points, bands at 37 k-points) to 32 s (16 k-points, bands at 87 k-points, cell with vacuum) on 16 vCPUs (AMD EPYC), summing to 2.3 min.", "HSE06 single point with band energies (14 atoms, 12 k-points, bands at 6 k-points): 35 s on 32 vCPUs (AMD EPYC).", "HSE06 single point with band energies (14 atoms, 30 k-points, bands at 4 k-points): 28 s on 16 vCPUs (AMD EPYC).", "r²SCAN+rVV10+SOC single point with band energies, 2 runs (14 atoms, 12 k-points, cell with vacuum): 22 s (bands at 13 k-points) and 28 s (with a search for the band edges over many further k-points) on 16 vCPUs (AMD EPYC).", "Together these used 1.8 vCPU-hours."]}}